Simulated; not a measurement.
{"formula": "Na3Sc3GeO8", "space_group": "R-3m", "property": "band gap", "method": {"name": "HSE06, without phonons or spin–orbit coupling, but for the values that name the coupling", "program": "dft", "known_error": "In our tests on crystals other than halides to which it gave 4 to 6 eV, HSE06 missed 14 measured band gaps by 0.4 eV on average, nearly always too narrow, and 28 edges of absorption by as much, either way."}, "notes": ["HSE06's band edges were sought on its k-mesh, at points where the ground state's bands lie at or near their edges, and where its own levels pointed to a narrower gap. So a place that symmetry doesn't fix is usually taken from those bands, and is only rough.", "Coordinates of k are in the reciprocal axes of the conventional cell."], "values": {"band_gap_eV": 4.67, "gap_type": "indirect, but nearly direct", "valence_top_at": "near k = (0.25, 0.25, 0)", "conduction_bottom_at": "Γ", "least_direct_gap_eV": 4.69, "least_direct_gap_at": "Γ", "band_gap_with_spin_orbit_eV": 4.67}, "structure": {"cell": {"a": 6.191, "c": 16.297}, "sites": [["Na", "9d", 0.5, 0, 0.5], ["Sc", "9e", 0.5, 0, 0], ["Ge", "3a", 0, 0, 0], ["O", "6c", 0, 0, 0.2669], ["O", "18h", 0.1524, 0.8476, 0.0639]], "relaxed_in": "r²SCAN", "starting_structure": "a calculated one from the Alexandria database"}, "ground_state": {"method": "r²SCAN", "program": "dft", "energy_above_hull_meV_per_atom": 51, "band_gap_eV": 3.5, "magnetic_order": "none"}, "notes_on_the_results": {"notes": ["Spin–orbit coupling doesn't change the gap in r²SCAN on this structure, and so is taken not to change HSE06's."]}, "run_times": {"this_property": ["HSE06 single point with band energies (15 atoms, 3×3×3 k-mesh, bands at 5 k-points): 29 s on 16 vCPUs (AMD EPYC).", "r²SCAN+SOC single point with band energies (15 atoms, 4×4×4 k-mesh, with a search for the band edges over many further k-points): 14 s on 16 vCPUs (Intel Xeon).", "Together these used 11 vCPU-minutes.", "Of these, the runs added for a study of the band edges with spin–orbit coupling (methods run: r²SCAN+SOC) used 3.7 vCPU-minutes.", "A calculation may also rest on runs that weren't added for it."]}}